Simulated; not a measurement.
{"material": "amorphous Ta₆₄Al₃₆ oxide", "family": "amorphous high-κ oxides", "design": {"base": "Ta", "second": "Al", "second_percent": 36, "third": null, "third_percent": 0, "fourth": null, "fourth_percent": 0, "nitrogen": 0}, "nominal_atomic_percent": {"Al": 11.46, "O": 68.15, "Ta": 20.38}, "method": "One cell of this glass, which learned potentials quenched from the melt and DFT then relaxed. One cell's values scatter about the glass's. Springs kept the hot anions from pairing. So fast a quench leaves more disorder than a real glass has, and the composition may really crystallise or unmix. VASP then calculated the cells in r²SCAN+rVV10 at one k-point, without spin. A cell counts as relaxed if no force is over 0.15 eV/Å. A learned potential proposes how the ions follow a strain or a field, and directions in which it slides are pinned. That can leave one cell's modulus a fifth too high. The moduli are Voigt's averages, an upper bound. Neighbours are counted within 1.32 times the cation's usual distance to its three nearest anions, and their means are over the cations. The mean bond length averages each kind of bond's median. The formation energy is from the elements' crystals and molecules, whose runs had their own cutoff and k-meshes, with no correction. The electrons' responses are plain r²SCAN's. The spectrum is of independent electrons on a finer mesh, with the empty bands raised by HSE06's shift. Tauc's line is fitted where α is 30,000 to 200,000 per cm, and no gap is given where it ends well below the cells' lowest transitions. The index is at 633 nm, from ε∞ in a finite field, with that spectrum's dispersion.", "check_against_measurements": {"summary": "Against measurements on dense films and bulk glasses of oxides and oxynitrides, this method's mean error, and its root-mean-square error in a change, were: density 1% low and 5% (45 cases); Young's modulus 18% low and 21% (29 cases); index 1% high and 3% (34 cases); dielectric constant κ 3% low and 37% (76 cases); Tauc gap 13% low and 23% (31 cases, and 1 with no value). Over amorphous materials of all sorts, they were 1% high and 2% for 50 bond lengths, and 1% high and 13% for 53 coordination numbers. No formation energy or thermal conductivity was compared.", "properties": {"density": {"bar": "met", "least_change_taken_as_resolved": "12%"}, "Young's modulus": {"bar": "missed, with an error in a change of 21% (23% among films), against a bar of 11% and 64% for predicting no change", "least_change_taken_as_resolved": "26%"}, "refractive index": {"bar": "missed, with an error in a change of 4.1% among films, against a bar of 3.5% and 19% for predicting no change", "least_change_taken_as_resolved": "7%"}, "dielectric constant κ": {"bar": "missed, with an error in a change of 37% (45% among films), against a bar of 15% and 90% for predicting no change", "least_change_taken_as_resolved": "57%"}, "Tauc gap": {"bar": "missed, with an error in a change of 23%, against a bar of 9% and 39% for predicting no change", "least_change_taken_as_resolved": "26%"}, "mean bond length": {"bar": "missed, with an error in a change of 2.7% among films, against a bar of 2% and 22% for predicting no change", "least_change_taken_as_resolved": "4%"}, "mean coordination number": {"bar": "missed, with an error in a change of 13% (15% among films), against a bar of 10% and 69% for predicting no change", "least_change_taken_as_resolved": "17%"}}}, "atoms_in_the_cell": {"Al": 12, "O": 68, "Ta": 20}, "density_g_per_cm3": 6.319, "youngs_modulus_gpa": 101.201, "mean_coordination": 5.031, "mean_bond_length_angstrom": 1.905, "formation_energy_ev_per_atom": -3.087, "static_dielectric_constant": 14.781, "refractive_index": 1.957, "tauc_gap_ev": 4.988, "bulk_modulus_gpa": 90.98, "shear_modulus_gpa": 38.491, "electronic_dielectric_constant": 3.698, "hse06_gap_between_levels_at_gamma_ev": 4.684, "failures": [], "structure_from_the_learned_potential": {"cubic_cell_side_angstrom": 10.996, "positions_angstrom": {"Al": [[8.322, 2.367, 0.526], [0.919, 7.326, 3.99], [5.373, 4.351, 5.614], [8.97, 8.794, 4.566], [5.015, 5.813, 3.221], [7.456, 5.258, 0.601], [5.498, 1.496, 8.799], [1.164, 5.607, 6.195], [10.669, 0.367, 4.271], [7.331, 9.733, 6.979], [3.038, 2.083, 5.545], [8.192, 10.821, 2.461]], "O": [[10.421, 7.999, 4.293], [4.862, 0.363, 7.624], [6.851, 2.531, 8.303], [4.284, 2.685, 9.068], [8.597, 8.675, 6.337], [1.919, 2.814, 4.356], [1.704, 5.004, 0.26], [3.498, 6.035, 2.353], [7.011, 5.043, 9.907], [4.251, 9.589, 9.694], [8.492, 1.793, 6.113], [4.416, 3.96, 1.136], [4.088, 3.306, 6.284], [4.054, 5.326, 9.646], [0.838, 0.372, 9.48], [8.988, 3.758, 8.075], [8.342, 9.196, 1.703], [10.452, 9.948, 0.288], [8.23, 6.406, 7.714], [2.835, 5.564, 6.741], [7.995, 9.12, 10.169], [2.659, 9.828, 0.991], [10.452, 6.626, 0.861], [1.221, 0.021, 3.488], [7.983, 6.964, 0.72], [3.534, 7.378, 0.247], [6.652, 2.745, 0.852], [4.278, 1.019, 4.78], [2.173, 7.613, 5.231], [2.059, 1.373, 6.791], [0.274, 3.945, 2.125], [6.452, 10.745, 2.935], [10.71, 9.436, 7.909], [10.904, 10.926, 5.901], [0.156, 6.787, 6.971], [5.515, 4.97, 7.43], [7.074, 2.428, 3.412], [1.218, 1.174, 1.128], [1.716, 7.877, 2.551], [3.75, 9.852, 3.173], [6.401, 5.775, 2.015], [10.192, 2.077, 4.104], [7.592, 7.974, 3.816], [9.179, 10.47, 3.885], [4.512, 9.061, 5.717], [5.092, 7.718, 2.982], [2.312, 9.85, 7.495], [9.455, 4.414, 4.283], [8.132, 10.894, 7.982], [3.986, 7.637, 7.786], [8.929, 1.54, 10.049], [6.164, 0.492, 10.123], [4.997, 6.066, 5.036], [0.94, 5.555, 4.412], [10.983, 2.874, 10.459], [6.678, 10.448, 5.563], [8.854, 4.126, 0.734], [1.915, 3.818, 8.586], [7.128, 4.082, 5.752], [9.023, 1.09, 1.521], [10.554, 1.775, 7.918], [4.073, 1.436, 2.123], [9.917, 7.591, 9.532], [6.201, 9.074, 8.165], [10.64, 5.141, 9.495], [0.314, 4.096, 6.54], [5.796, 8.878, 0.814], [5.081, 4.033, 3.727]], "Ta": [[2.523, 0.232, 2.189], [10.769, 4.833, 0.378], [3.396, 8.228, 1.944], [6.887, 7.851, 2.109], [5.236, 10.491, 4.389], [5.385, 2.774, 2.241], [8.556, 1.668, 8.048], [9.468, 8.334, 0.186], [9.853, 7.84, 7.666], [10.826, 0.881, 10.891], [0.311, 3.725, 3.93], [6.185, 9.65, 10.087], [0.045, 3.626, 8.384], [3.787, 7.23, 6.016], [4.125, 9.633, 7.85], [7.365, 4.851, 8.098], [0.855, 0.091, 7.464], [3.433, 5.471, 0.44], [3.728, 4.188, 8.174], [8.305, 2.996, 4.699]]}}, "structure_relaxed_by_dft": {"cubic_cell_side_angstrom": 10.975, "positions_angstrom": {"Al": [[8.296, 2.357, 0.544], [0.917, 7.319, 4.022], [5.381, 4.348, 5.596], [8.932, 8.755, 4.581], [4.979, 5.801, 3.206], [7.427, 5.228, 0.576], [5.473, 1.511, 8.787], [1.169, 5.521, 6.208], [10.63, 0.359, 4.268], [7.304, 9.724, 6.981], [3.054, 2.081, 5.539], [8.176, 10.77, 2.452]], "O": [[10.405, 7.959, 4.443], [4.854, 0.375, 7.611], [6.836, 2.544, 8.295], [4.25, 2.688, 9.062], [8.564, 8.673, 6.342], [1.932, 2.803, 4.35], [1.694, 5.034, 0.228], [3.44, 6.032, 2.367], [7.027, 5.036, 9.849], [4.224, 9.601, 9.691], [8.465, 1.754, 6.107], [4.389, 3.964, 1.144], [4.115, 3.289, 6.279], [4.088, 5.341, 9.624], [0.9, 0.36, 9.467], [8.992, 3.733, 8.03], [8.347, 9.15, 1.703], [10.44, 9.929, 0.267], [8.255, 6.368, 7.628], [2.859, 5.54, 6.676], [7.977, 9.139, 10.168], [2.62, 9.799, 1.0], [10.413, 6.614, 0.85], [1.185, 10.975, 3.485], [7.947, 6.937, 0.696], [3.556, 7.389, 0.268], [6.633, 2.782, 0.84], [4.266, 1.018, 4.75], [2.246, 7.652, 5.149], [2.08, 1.389, 6.796], [0.271, 3.96, 2.136], [6.443, 10.711, 2.918], [10.727, 9.4, 7.87], [10.861, 10.949, 5.906], [0.243, 6.728, 7.016], [5.5, 5.009, 7.394], [7.058, 2.444, 3.405], [1.182, 1.181, 1.138], [1.623, 7.855, 2.531], [3.715, 9.83, 3.183], [6.351, 5.763, 1.982], [10.161, 2.07, 4.097], [7.562, 7.95, 3.816], [9.162, 10.412, 3.874], [4.552, 9.04, 5.718], [5.066, 7.703, 2.984], [2.319, 9.826, 7.414], [9.436, 4.418, 4.294], [8.097, 10.863, 8.01], [3.951, 7.624, 7.774], [8.939, 1.55, 10.051], [6.144, 0.529, 10.122], [5.037, 6.054, 5.01], [0.95, 5.554, 4.428], [0.033, 2.889, 10.407], [6.675, 10.458, 5.559], [8.84, 4.111, 0.727], [1.908, 3.901, 8.542], [7.131, 4.056, 5.786], [8.981, 1.077, 1.538], [10.533, 1.752, 7.932], [4.057, 1.423, 2.075], [9.84, 7.578, 9.473], [6.177, 9.05, 8.158], [10.58, 5.147, 9.469], [0.312, 4.014, 6.49], [5.798, 8.885, 0.828], [5.065, 4.023, 3.723]], "Ta": [[2.494, 0.232, 2.19], [10.749, 4.814, 0.373], [3.339, 8.2, 1.982], [6.86, 7.826, 2.093], [5.229, 10.457, 4.385], [5.361, 2.767, 2.233], [8.54, 1.659, 8.031], [9.447, 8.301, 0.175], [9.871, 7.8, 7.607], [10.807, 0.858, 10.847], [0.317, 3.723, 3.951], [6.166, 9.66, 10.078], [0.041, 3.617, 8.393], [3.806, 7.2, 5.992], [4.119, 9.611, 7.841], [7.361, 4.831, 8.036], [0.869, 0.1, 7.455], [3.431, 5.484, 0.428], [3.74, 4.202, 8.154], [8.305, 2.974, 4.693]]}}, "run_times": ["melt and quench on the learned potential PET-MAD-S 1.6, 4 runs (100 to 101 atoms): 3,016 to 3,849 s each on 4 vCPUs (Intel Xeon).", "r²SCAN+rVV10 relaxation in VASP, 6 runs (100 to 101 atoms): 355 to 1,290 s each on 16 vCPUs (AMD EPYC, Intel Xeon).", "r²SCAN response to a field in VASP, 4 runs (100 to 101 atoms): 854 to 2,038 s each on 16 vCPUs (AMD EPYC, Intel Xeon).", "r²SCAN+rVV10 force constants in VASP, 4 runs (100 to 101 atoms): 520 to 728 s each on 16 vCPUs (AMD EPYC).", "r²SCAN+rVV10 elastic constants in VASP, 5 runs (100 to 101 atoms): 841 to 1,160 s each on 16 vCPUs (AMD EPYC, Intel Xeon).", "HSE06 levels in VASP, 4 runs (100 to 101 atoms): 150 to 241 s each on 16 vCPUs (AMD EPYC, Intel Xeon).", "r²SCAN optical spectrum in VASP, 4 runs (100 to 101 atoms): 477 to 1,063 s each on 16 vCPUs (AMD EPYC, Intel Xeon).", "r²SCAN response to a field in VASP (again, by damped steps, as the Born charges had missed their sum rule) (100 atoms): 4,530 s on 16 vCPUs (AMD EPYC).", "melt and quench on the learned potential PET-MAD-S 1.6 (with VASP's single points, to correct its pressure), 2 runs (100 to 101 atoms): 3,043 to 3,087 s each on 4 vCPUs (Intel Xeon).", "r²SCAN+rVV10 elastic constants in VASP, with no result: 868 s on 16 vCPUs (AMD EPYC)."]}